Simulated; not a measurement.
{"formula": "CaLaCrTaO6", "space_group": "Pc", "property": "dielectric response", "method": {"name": "r²SCAN+U (U = 1 eV on Cr) finite displacements for the vibrations and the Born charges, by forces and Berry phases, and HSE06 perturbation theory for the electronic permittivity, at 0 K, in its magnetic order", "program": "dft", "known_error": "In our tests of this method on magnetic insulators in which HSE06 gave a value, most of them with a U, the electronic permittivity was typically 5% from the measured one (12 crystals, whose mean errors reached 10%), and the static one typically 7% (15, many measured at room temperature, whose mean errors reached 21%)."}, "notes": ["Perturbation theory here doesn't take r²SCAN with spin, so the electronic permittivity is HSE06's, on the same structure.", "The indices and the reflectance, at normal incidence, hold well below the gap and above the vibrations, and the polarisability is by Clausius and Mossotti's relation. A single permittivity is a mean over directions, and the single index and the reflectance follow from the mean electronic permittivity. The principal indices are listed lowest first, and the birefringence is their spread.", "Tensors have x along a and y in the plane of a and b, and a Born tensor is that of the atom at its site's listed position, with a row for each direction of the field. An element's sites are numbered in the structure's order.", "The listed frequencies are harmonic, at Γ and transverse, with each degenerate set given once. Stability away from Γ wasn't calculated.", "The static permittivity is for a cell that keeps its shape, so it leaves out any part from a piezoelectric strain.", "The values leave out spin–orbit coupling.", "The remaining notes are on the crystal's structure and ground state.", "In our tests on oxides, the gap in r²SCAN with a U missed measured ones by 0.5 eV on average, and was about as often too wide as too narrow.", "r²SCAN+U can choose the wrong magnetic order, or give one to a crystal that really has none."], "caution": "The crystal's structure or ground state is in some doubt; see the notes after the results.", "values": {"static_permittivity": 22.4, "electronic_permittivity": 4.39, "ionic_permittivity": 18.0, "refractive_index": 2.1, "principal_refractive_indices": [2.082, 2.095, 2.109], "birefringence": 0.027, "reflectance_below_the_gap": 0.125, "electronic_polarisability_Å3_per_formula_unit": 16.3, "static_permittivity_tensor": [[18.9, 0, 2.9], [0, 20.6, 0], [2.9, 0, 27.6]], "electronic_permittivity_tensor": [[4.39, 0, 0.01], [0, 4.33, 0], [0.01, 0, 4.45]], "born_charges_e": [{"site": "Ca", "mean": 2.49, "tensor": [[2.56, 0.09, 0.07], [0.04, 2.5, 0.02], [-0.09, 0.13, 2.42]]}, {"site": "La", "mean": 4.28, "tensor": [[4.51, 0.11, 0.12], [0.23, 4.18, -0.07], [-0.15, 0.19, 4.16]]}, {"site": "Cr", "mean": 2.22, "tensor": [[2.35, 0.11, -0.33], [0.06, 2.4, 0.07], [-0.02, 0.16, 1.89]]}, {"site": "Ta", "mean": 6.66, "tensor": [[6.73, 0.28, 0.34], [-0.01, 6.4, -0.23], [0.39, 0.05, 6.86]]}, {"site": "O1", "mean": -2.57, "tensor": [[-3.04, 0.9, -0.51], [1.02, -2.72, 0.05], [-0.46, -0.07, -1.94]]}, {"site": "O2", "mean": -2.48, "tensor": [[-2.95, 0.9, -0.11], [1.03, -2.62, 0.39], [-0.04, 0.24, -1.88]]}, {"site": "O3", "mean": -2.63, "tensor": [[-2.55, 0.88, -0.14], [0.91, -3.25, 0.79], [-0.06, 0.69, -2.07]]}, {"site": "O4", "mean": -2.67, "tensor": [[-2.05, 0.12, 0.42], [0.21, -2.23, 0.36], [0.39, 0.31, -3.74]]}, {"site": "O5", "mean": -2.79, "tensor": [[-2.92, 0.2, 0.69], [0.25, -1.73, 0.2], [0.52, 0.12, -3.72]]}, {"site": "O6", "mean": -2.51, "tensor": [[-2.63, 0.93, -0.54], [0.84, -2.93, 0.3], [-0.47, 0.22, -1.97]]}], "infrared_active_frequencies_cm-1": [72, 84, 106, 110, 127, 128, 135, 146, 147, 151, 152, 162, 162, 170, 184, 191, 197, 203, 211, 213, 230, 234, 250, 257, 265, 272, 273, 284, 296, 302, 307, 316, 319, 336, 341, 357, 363, 369, 395, 418, 426, 427, 436, 443, 490, 496, 519, 526, 545, 551, 566, 578, 589, 591, 643, 760, 761], "permittivity_that_each_adds": [0.04, 0.04, 0.01, 0.54, 0.16, 0.07, 0.16, 0.31, 0.2, 0.51, 3.68, 0.01, 0.28, 0.24, 0.34, 0.07, 0.37, 0.29, 1.26, 0.04, 0.06, 0.04, 1.03, 0.43, 1.8, 0.36, 0.96, 0.06, 0.04, 0.32, 0.04, 0.03, 0.08, 0.15, 0.48, 0.7, 1.3, 0.03, 0.0, 0.03, 0.0, 0.04, 0.02, 0.01, 0.01, 0.48, 0.22, 0.05, 0.27, 0.02, 0.01, 0.12, 0.04, 0.16, 0.0, 0.0, 0.0], "other_optical_frequencies_cm-1": [], "highest_polar_longitudinal_frequency_cm-1": 762}, "structure": {"cell": {"a": 5.443, "b": 5.569, "c": 10.038, "beta": 122.27}, "sites": [["Ca", "2a", 0, 0.2034, 0], ["La", "2a", 0.4506, 0.2894, 0.4918], ["Cr", "2a", 0.2186, 0.2522, 0.7452], ["Ta", "2a", 0.7205, 0.2472, 0.2443], ["O", "2a", 0.0519, 0.0328, 0.2951], ["O", "2a", 0.3879, 0.458, 0.1977], ["O", "2a", 0.4461, 0.0306, 0.683], ["O", "2a", 0.6153, 0.2868, 0.026], ["O", "2a", 0.8431, 0.2063, 0.468], ["O", "2a", 0.9922, 0.4697, 0.8105]], "relaxed_in": "r²SCAN+U (U = 1 eV on Cr)", "starting_structure": "a calculated one from the Materials Project"}, "ground_state": {"method": "r²SCAN+U", "program": "dft", "energy_above_hull_meV_per_atom": 70, "magnetic_order": "antiferromagnetic"}, "notes_on_the_results": {"notes": ["Of the 18.0 that the ions add to the mean permittivity, 3.68 comes from the vibration at 152 cm⁻¹ (kinetic energy 30% O, 23% Ca, 19% Ta, 14% La and 12% Cr) and 1.80 from that at 265 cm⁻¹ (40% O, 31% Cr and 25% Ta). The lowest vibration that adds 0.1 or more is at 110 cm⁻¹ (35% La, 25% Ta, 22% O and 12% Cr), and adds 0.54. The polar vibrations' mean frequency, weighted by what each adds and taken over inverse squares, is 199 cm⁻¹.", "The lowest optical vibration's kinetic energy is 45% Ta, 28% La and 14% O, and the highest one's 100% O.", "For comparison, the crystal was relaxed again and calculated wholly in PBEsol, with a U of 2.8 eV on Cr. Its volume there is 1.2% smaller. Its gap on the k-mesh is then 1.73 eV. That gives a mean electronic permittivity of 5.28 and a static one of 23.3, with the lowest vibration at 70 cm⁻¹. That relaxation, and any run in PBEsol with phonons or Berry phases, count in this record's times, but not in its values.", "The remaining notes are on the crystal's structure and ground state.", "The lowest calculated mixture of competing phases rests on the fitted energy of Cr, with which that metal's compounds are usually off by 0.1 eV for each of its atoms, and seldom by over 0.3. Alloys and other metal-rich compounds of Cr are left out in r²SCAN+U, and one of them might lower the mixture."]}, "run_times": {"this_property": ["r²SCAN+U finite-difference Γ-point phonons with their ground state (40 atoms, 32 k-points, spin-polarised): 37 min on 16 vCPUs (AMD EPYC).", "r²SCAN+U single point with Berry-phase polarisation, 61 runs (40 atoms, 48 k-points, spin-polarised): 60 s to 3.2 min each on 16 vCPUs, summing to 2.1 h.", "HSE06 single point (40 atoms, 12 k-points, spin-polarised): 8.7 min on 16 vCPUs (AMD EPYC).", "HSE06 DFPT permittivity and Born charges with their ground state (40 atoms, 12 k-points, further k-points of its own for the field's response, spin-polarised): 18 min on 32 vCPUs (Intel Xeon).", "PBEsol+U single point, 3 runs (40 atoms, spin-polarised): from 32 s (3×3×3 k-mesh) to 61 s (75 k-points) on 16 vCPUs (Intel Xeon), summing to 2.1 min.", "PBEsol+U search for the lowest filling of the orbitals (40 atoms, 9 k-points, spin-polarised, light settings): 6.3 min on 4 vCPUs (Intel Xeon).", "PBEsol+U relaxation (40 atoms, 3×3×3 k-mesh, spin-polarised, 6 steps): 92 s on 16 vCPUs (Intel Xeon).", "PBEsol+U single point with band energies, 2 runs (40 atoms, 75 k-points, spin-polarised): 1.9 min (bands at 39 k-points) and 2.2 min (bands at 45 k-points) on 16 vCPUs (Intel Xeon).", "PBEsol+U DFPT Γ-point phonons, permittivity and Born charges with their ground state (40 atoms, 32 k-points, further k-points of its own for the field's response, spin-polarised): 15 min on 16 vCPUs (Intel Xeon).", "Together these used 62 vCPU-hours."]}}